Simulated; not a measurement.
{"formula": "Mg2CrI6", "space_group": "C2/m", "property": "band gap", "method": {"name": "HSE06, without phonons or spin–orbit coupling, but for the values that name the coupling", "program": "dft", "known_error": "In our tests on 44 magnetic insulators of 3d metals, HSE06 missed the measured gap, mostly an edge of absorption, by 0.7 eV on average, and was usually too wide."}, "notes": ["Whether the gap is direct is judged in the zone of the magnetic cell, which is twice as large as the crystal's primitive cell and folds its bands.", "That is with the moments along c, and is only an estimate, since a magnet's band edges may be other states in the two methods.", "The remaining notes are on the crystal's structure and ground state.", "r²SCAN+U+rVV10 can choose the wrong magnetic order, or give one to a crystal that really has none."], "structure": {"cell": {"a": 7.288, "b": 4.072, "c": 20.638, "beta": 92}, "sites": [["Mg", "4i", 0.3455, 0, 0.6676], ["Cr", "2a", 0, 0, 0], ["I", "4i", 0.0206, 0, 0.7488], ["I", "4i", 0.3298, 0, 0.4136], ["I", "4i", 0.3632, 0, 0.92]], "relaxed_in": "r²SCAN+U+rVV10 (U = 1 eV on Cr)", "starting_structure": "a calculated one, made by putting other elements into a structure from the Materials Project or the Crystallography Open Database and relaxing it with the learned potential PET-OMat"}, "values": {"band_gap_eV": 2.35, "gap_type": "indirect", "least_direct_gap_eV": 2.46, "band_gap_with_spin_orbit_eV": 2.35, "sizes_of_the_largest_moments_within_atomic_spheres_μB": {"Cr": 3.73}}, "ground_state": {"method": "r²SCAN+U+rVV10", "program": "dft", "energy_above_hull_meV_per_atom": 5, "band_gap_eV": 1.05, "band_gap_with_spin_orbit_eV": 1.05, "magnetic_order": "antiferromagnetic"}, "notes_on_the_results": {"notes": ["Spin–orbit coupling doesn't change the gap in r²SCAN+U+rVV10 on this structure, and so is taken not to change HSE06's."]}, "run_times": {"this_property": ["HSE06 single point with band energies (18 atoms, 15 k-points, bands at 11 k-points, spin-polarised): 65 s on 32 vCPUs (Intel Xeon)."]}}